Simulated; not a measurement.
{"formula": "MgZn(TeO3)2", "space_group": "C2/c", "property": "electric field gradients and quadrupole couplings", "method": {"name": "r²SCAN", "program": "dft", "known_error": "In our tests on 74 crystals, 83 quadrupole couplings of various elements lay typically 10% from the measured ones, and within 25% four times in five, though small ones can be far off."}, "notes": ["The gradients are for atoms at rest. Vzz is the tensor's principal value of largest size. A coupling is the size of eQVzz/h, for the isotope's tabulated quadrupole moment Q (Stone, IAEA, INDC(NDS)-0833, 2021). A site's number counts its element's sites in the structure's order.", "Spin–orbit coupling is left out, which can move the gradients at and beside Te. In our tests it moved some heavy elements' by next to nothing, and Bi's in Bi₂Se₃ by over half.", "The remaining notes are on the crystal's structure and ground state.", "The gap in r²SCAN is typically 20 to 30% too narrow, by our tests."], "values": {"sites": {"Mg": {"Vzz_1e21_V_per_m2": 2.84, "asymmetry": 0.38, "isotope": "25Mg", "quadrupole_coupling_size_MHz": 13.7, "highest_NQR_line_MHz": 4.0}, "Zn": {"Vzz_1e21_V_per_m2": 5.98, "asymmetry": 0.34, "Vzz_axis": "at 85° to its shortest bond (to O)", "isotope": "67Zn", "quadrupole_coupling_size_MHz": 17.6, "highest_NQR_line_MHz": 5.17}, "Te": {"Vzz_1e21_V_per_m2": -44.5, "asymmetry": 0.08}, "O1": {"Vzz_1e21_V_per_m2": 9.8, "asymmetry": 0.44, "isotope": "17O", "quadrupole_coupling_size_MHz": 6.07, "highest_NQR_line_MHz": 1.76}, "O2": {"Vzz_1e21_V_per_m2": 10.6, "asymmetry": 0.52, "isotope": "17O", "quadrupole_coupling_size_MHz": 6.54, "highest_NQR_line_MHz": 1.87}, "O3": {"Vzz_1e21_V_per_m2": 10.2, "asymmetry": 0.33, "isotope": "17O", "quadrupole_coupling_size_MHz": 6.3, "highest_NQR_line_MHz": 1.85}}}, "structure": {"cell": {"a": 9.664, "b": 9.649, "c": 6.792, "beta": 114.84}, "sites": [["Mg", "4e", 0, 0.0576, 0.25], ["Zn", "4e", 0, 0.7427, 0.25], ["Te", "8f", 0.1893, 0.369, 0.2769], ["O", "8f", 0.0962, 0.1064, 0.6431], ["O", "8f", 0.1311, 0.3731, 0.9784], ["O", "8f", 0.1833, 0.1751, 0.3057]], "relaxed_in": "r²SCAN", "starting_structure": "a calculated one from the Alexandria database"}, "ground_state": {"method": "r²SCAN", "program": "dft", "energy_above_hull_meV_per_atom": 81, "magnetic_order": "none"}, "run_times": {"this_property": ["r²SCAN single point with electric field gradients (20 atoms, 147 k-points): 8 s on 16 vCPUs (AMD EPYC)."]}}